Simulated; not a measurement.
{"material": "amorphous SiO₂/largely crystalline HfO₂ with an oxide layer of 75% V and 25% Zr", "family": "dipole layers between amorphous silica and largely crystalline hafnia", "design": {"dopant": "Zr", "codopant": "V", "share": 75}, "added_cations_1e14_per_cm2": {"V": 5.44, "Zr": 1.81}, "method": "Learned potentials made this structure. NEP89 quenched the two films, and PET-MAD relaxed them, and then, with every mass set to 25 u, melted the middle of the stack at 5000 K, held it at 3200 K for 4.5 ps, cooled it to 1400 K in 9 ps and then to 100 K, and relaxed it. r²SCAN at 500 eV (PAW, Γ point, dipole correction) then relaxed it for up to 12 steps, towards 0.12 eV/Å. Atoms tagged 0 stayed where the potentials put them, and those tagged 2 moved as one body. The undoped stacks' and crystalline oxides' values were calculated beforehand in the DFT code, with the same PAW files. A threshold shift is the vacuum step of a blank, which is the same stack with a layer of HfO₂, less this stack's.", "check_against_measurements": "This method missed its check: for six elements, differences between mean shifts were 0.32 V off, where 0.25 was allowed and predicting no change gives 0.44. That supports a large change's direction, and not its size. The other quantities are unchecked. No measured shift was compared for V. No measured shift was compared for Zr.", "limits": "There is no silicon channel, gate metal or fixed charge, and the layer was put at the interface by hand. The potentials have no explicit long-range electrostatics. PET-MAD's energies favour large dipoles more than r²SCAN's do, so it probably exaggerates differences between layers. The slab's free faces can set its gap. The melt's height is fixed by an assumed volume for each oxide, which the added thickness mostly repeats.", "note": "This is one small glass. Its step scatters from glass to glass by 0.6 to 1.2 V, depending on the layer, so only the mean of many is a prediction. A state's shares are as the DFT code divides it among the atoms, and another division would give other shares.", "zero_of_the_shifts": "The blank only adds HfO₂ to HfO₂, which should shift nothing, yet its vacuum step lies 0.26 ± 0.05 V from that of the stack with no layer, for an unknown cause. So the zero of these shifts is unsure by about that much, and those from the blank were mostly more negative than the measured ones. This layer's mean shift is negative from the blank and positive from the stack with no layer, so the calculation doesn't show which way it moves a threshold.", "threshold_shift_of_all_cells_V": {"mean": -0.141, "standard_error": 0.065, "cells": 125, "mean_from_the_stack_with_no_layer": 0.126}, "r2SCAN": {"vacuum_step_hafnia_less_silica_eV": -0.596, "slab_gap_eV": 1.95, "highest_filled_state_shares": {"Si": 0.0, "O": 0.95, "Hf": 0.05, "Zr": 0.0, "V": 0.0}, "lowest_empty_state_shares": {"Si": 0.02, "O": 0.28, "Hf": 0.0, "Zr": 0.01, "V": 0.69}, "threshold_shift_V": -1.546, "largest_force_left_eV_per_angstrom": 0.043, "dopants": {"V": {"effective_coordination_number": 3.71, "oxygen_bond_angstrom": 1.715, "share_of_its_oxygens_on_Si": 0.4, "share_of_its_oxygens_on_Hf": 0.32}, "Zr": {"effective_coordination_number": 5.44, "oxygen_bond_angstrom": 2.103, "share_of_its_oxygens_on_Si": 0.27, "share_of_its_oxygens_on_Hf": 0.36}}, "Si_O_Si_bridges": 41, "oxygens_on_one_Si": 14, "O_O_bonds": 0}, "structure_from_the_learned_potentials": {"cell_angstrom": [10.5, 10.5, 30.0], "elements": "Si Si O O O Si O Si Si O O Si O O Si O O O O O O Si O O Si Si Si Si O O O Si O O O O Si O Si O O O O O Si O O O Si O O Si O Si O O Si O O O Si O Si O O O O O Si O Si O Hf O Hf O O O O O O O O O Hf Hf Hf Hf O O O O O O O Hf Hf Hf O O O O O Hf Hf O O O O Hf O Hf O O O Hf O Hf Hf O Hf O O Hf O O O O Hf Hf Hf O Hf O O O O O Hf O Hf O O O O O O O O O O Zr V O O O O O V V V O V O O O O V O Zr O", "tags": "110100111011100001001011010000100110001000000011011111000101111100111011111111111121212121222112112221222221222212122122121212212121112121111222111111111111111111111111111", "positions_angstrom": [[0.889, 5.588, 14.071], [5.714, 7.528, 9.602], [6.332, 1.3, 5.297], [3.643, 4.136, 11.381], [5.314, 8.679, 8.504], [4.929, 1.329, 6.151], [9.545, 8.771, 17.213], [7.555, 3.716, 10.581], [1.794, 9.94, 13.176], [9.841, 3.925, 7.024], [4.487, 1.77, 12.036], [7.582, 5.632, 17.104], [1.077, 3.606, 11.514], [1.359, 10.039, 5.544], [8.41, 9.022, 7.491], [3.289, 8.158, 5.724], [5.456, 6.79, 6.52], [5.984, 3.341, 10.523], [3.045, 9.826, 7.737], [9.927, 9.384, 7.062], [4.501, 6.598, 10.112], [8.284, 3.799, 7.486], [2.505, 1.716, 10.279], [8.028, 10.284, 11.382], [10.483, 0.13, 6.189], [9.773, 7.953, 12.935], [7.74, 1.018, 6.071], [6.879, 6.454, 7.215], [4.402, 2.863, 6.231], [0.426, 1.409, 7.059], [0.104, 1.18, 11.125], [3.821, 6.833, 6.503], [3.861, 0.31, 5.46], [7.29, 6.127, 13.999], [0.677, 3.977, 14.38], [8.003, 7.577, 6.886], [0.567, 2.962, 7.45], [3.082, 6.84, 7.981], [1.046, 2.362, 10.476], [7.867, 2.301, 7.058], [8.279, 9.181, 9.083], [9.19, 0.723, 5.318], [6.716, 6.516, 8.834], [3.444, 5.372, 5.876], [4.472, 10.071, 8.51], [1.948, 3.514, 6.876], [2.672, 8.908, 14.139], [4.44, 0.012, 10.044], [2.856, 9.693, 6.106], [10.221, 6.435, 13.269], [5.614, 4.106, 13.021], [3.411, 5.813, 9.18], [6.527, 8.202, 10.818], [7.113, 4.734, 13.257], [8.104, 3.951, 9.077], [0.556, 2.949, 9.068], [3.469, 4.04, 6.826], [0.447, 9.102, 12.773], [7.447, 10.14, 6.853], [9.039, 5.932, 16.539], [4.944, 3.317, 11.779], [2.757, 10.148, 11.901], [2.19, 4.794, 11.542], [7.771, 4.844, 11.742], [3.98, 4.497, 8.331], [5.157, 0.792, 7.684], [2.105, 5.608, 10.123], [8.76, 8.497, 14.121], [3.547, 0.8, 11.118], [7.414, 4.981, 6.79], [8.008, 8.832, 10.65], [9.068, 7.926, 11.455], [7.599, 6.68, 20.588], [0.632, 7.956, 19.099], [7.671, 1.296, 20.547], [4.21, 7.836, 19.2], [5.31, 2.182, 18.56], [2.161, 5.354, 20.385], [5.521, 2.074, 15.709], [9.436, 0.255, 20.739], [5.938, 5.48, 20.692], [9.441, 2.694, 21.096], [2.4, 9.614, 24.694], [5.972, 8.011, 21.073], [2.397, 2.93, 23.169], [4.027, 1.554, 17.099], [5.897, 8.179, 23.175], [9.375, 9.308, 19.279], [4.148, 6.775, 22.689], [5.877, 2.755, 20.999], [9.399, 9.61, 24.699], [7.647, 9.297, 22.882], [2.397, 1.554, 24.641], [6.531, 6.717, 16.541], [0.624, 3.044, 19.253], [4.15, 0.264, 24.266], [2.426, 9.139, 19.3], [9.403, 4.022, 19.539], [2.398, 6.804, 24.644], [0.648, 9.297, 22.879], [0.651, 6.776, 22.688], [9.273, 5.418, 20.96], [0.648, 4.047, 22.876], [5.898, 2.931, 23.169], [7.649, 0.263, 24.267], [2.395, 4.362, 24.695], [7.646, 6.777, 22.688], [0.187, 1.709, 15.923], [4.147, 1.526, 22.685], [7.648, 5.514, 24.268], [0.65, 1.525, 22.683], [9.398, 2.93, 23.169], [2.914, 2.28, 18.635], [5.899, 4.358, 24.698], [5.822, 0.202, 20.766], [4.147, 5.514, 24.27], [7.649, 1.526, 22.684], [5.907, 9.214, 19.417], [0.649, 5.513, 24.267], [9.398, 6.801, 24.642], [0.782, 1.365, 20.525], [4.148, 4.048, 22.881], [2.349, 7.86, 20.99], [9.398, 8.18, 23.173], [2.545, 0.117, 20.716], [4.151, 9.3, 22.878], [9.398, 1.55, 24.637], [2.067, 4.664, 17.653], [2.399, 8.18, 23.172], [4.125, 1.416, 20.4], [0.649, 0.264, 24.265], [9.374, 8.001, 20.982], [4.046, 6.358, 20.536], [0.602, 9.63, 15.483], [5.897, 9.608, 24.703], [8.083, 1.462, 16.129], [9.399, 4.36, 24.696], [2.485, 2.648, 21.065], [6.058, 3.888, 19.307], [2.73, 2.553, 15.813], [0.53, 6.593, 20.58], [5.899, 1.548, 24.636], [7.649, 4.048, 22.879], [5.895, 6.799, 24.644], [1.118, 6.407, 15.441], [5.54, 8.042, 14.345], [1.583, 0.986, 13.733], [9.122, 0.87, 13.577], [3.127, 10.471, 16.289], [7.616, 10.441, 18.984], [4.144, 4.612, 19.221], [9.001, 10.038, 15.619], [9.052, 1.045, 11.947], [7.631, 5.364, 18.767], [7.847, 2.796, 19.16], [7.586, 7.995, 19.088], [10.445, 5.648, 18.753], [7.227, 9.249, 15.868], [2.177, 9.18, 15.799], [7.082, 2.714, 15.692], [1.279, 2.341, 14.933], [0.725, 10.438, 19.004], [2.344, 3.951, 19.032], [2.167, 8.154, 17.187], [7.697, 3.51, 14.246], [2.08, 5.609, 12.922], [8.296, 2.452, 11.324], [6.906, 7.682, 15.009], [4.167, 10.384, 18.702], [0.196, 6.952, 17.178], [6.964, 4.097, 16.836]]}, "structure_after_r2SCAN": {"cell_angstrom": [10.5, 10.5, 30.0], "elements": "Si Si O O O Si O Si Si O O Si O O Si O O O O O O Si O O Si Si Si Si O O O Si O O O O Si O Si O O O O O Si O O O Si O O Si O Si O O Si O O O Si O Si O O O O O Si O Si O Hf O Hf O O O O O O O O O Hf Hf Hf Hf O O O O O O O Hf Hf Hf O O O O O Hf Hf O O O O Hf O Hf O O O Hf O Hf Hf O Hf O O Hf O O O O Hf Hf Hf O Hf O O O O O Hf O Hf O O O O O O O O O O Zr V O O O O O V V V O V O O O O V O Zr O", "tags": "110100111011100001001011010000100110001000000011011111000101111100111011111111111121212121222112112221222221222212122122121212212121112121111222111111111111111111111111111", "positions_angstrom": [[0.926, 5.672, 14.016], [5.712, 7.527, 9.603], [6.332, 1.3, 5.297], [3.656, 4.167, 11.36], [5.314, 8.679, 8.504], [4.929, 1.329, 6.151], [9.617, 8.966, 17.103], [7.538, 3.724, 10.564], [1.77, 10.0, 13.081], [9.841, 3.925, 7.024], [4.466, 1.789, 12.036], [7.672, 5.808, 16.962], [1.103, 3.604, 11.516], [1.359, 10.039, 5.544], [8.41, 9.022, 7.491], [3.289, 8.158, 5.724], [5.456, 6.79, 6.52], [5.976, 3.324, 10.509], [3.045, 9.826, 7.737], [9.927, 9.384, 7.062], [4.5, 6.594, 10.108], [8.284, 3.799, 7.486], [2.54, 1.766, 10.221], [8.045, 10.287, 11.386], [10.483, 0.13, 6.189], [9.777, 7.99, 12.874], [7.74, 1.018, 6.071], [6.879, 6.454, 7.215], [4.402, 2.863, 6.231], [0.426, 1.409, 7.059], [0.116, 1.189, 11.081], [3.821, 6.833, 6.503], [3.861, 0.31, 5.46], [7.266, 6.208, 13.914], [0.703, 4.075, 14.344], [8.003, 7.577, 6.886], [0.567, 2.962, 7.45], [3.082, 6.84, 7.981], [1.072, 2.375, 10.462], [7.867, 2.301, 7.058], [8.279, 9.181, 9.083], [9.19, 0.723, 5.318], [6.716, 6.516, 8.834], [3.444, 5.372, 5.876], [4.472, 10.071, 8.51], [1.948, 3.514, 6.876], [2.691, 8.961, 13.987], [4.472, 0.039, 10.034], [2.856, 9.693, 6.106], [10.236, 6.481, 13.215], [5.629, 4.132, 12.992], [3.412, 5.812, 9.175], [6.517, 8.214, 10.818], [7.116, 4.807, 13.19], [8.104, 3.951, 9.077], [0.556, 2.949, 9.068], [3.469, 4.04, 6.826], [0.424, 9.157, 12.689], [7.447, 10.14, 6.853], [9.096, 6.187, 16.37], [4.941, 3.329, 11.77], [2.697, 10.186, 11.78], [2.197, 4.811, 11.513], [7.751, 4.895, 11.67], [3.98, 4.497, 8.331], [5.157, 0.792, 7.684], [2.09, 5.604, 10.088], [8.774, 8.556, 14.044], [3.554, 0.835, 11.078], [7.414, 4.981, 6.79], [7.998, 8.838, 10.64], [9.069, 7.916, 11.4], [7.704, 6.884, 20.434], [0.731, 8.161, 18.956], [7.775, 1.503, 20.394], [4.313, 8.033, 19.046], [5.407, 2.384, 18.397], [2.263, 5.565, 20.21], [5.622, 2.227, 15.593], [9.548, 0.468, 20.596], [6.045, 5.686, 20.526], [9.544, 2.9, 20.929], [2.511, 9.832, 24.53], [6.075, 8.216, 20.907], [2.509, 3.148, 23.005], [4.118, 1.67, 16.984], [6.008, 8.397, 23.011], [9.484, 9.519, 19.164], [4.259, 6.993, 22.525], [5.984, 2.963, 20.835], [9.51, 9.828, 24.535], [7.758, 9.515, 22.718], [2.508, 1.772, 24.477], [6.542, 6.837, 16.438], [0.741, 3.254, 19.112], [4.261, 0.482, 24.102], [2.526, 9.332, 19.158], [9.513, 4.213, 19.38], [2.509, 7.022, 24.48], [0.759, 9.515, 22.715], [0.762, 6.994, 22.524], [9.386, 5.62, 20.791], [0.759, 4.265, 22.712], [6.009, 3.148, 23.005], [7.76, 0.481, 24.103], [2.507, 4.58, 24.532], [7.757, 6.995, 22.524], [0.296, 1.814, 15.882], [4.258, 1.744, 22.521], [7.76, 5.732, 24.104], [0.762, 1.743, 22.519], [9.509, 3.148, 23.005], [3.007, 2.452, 18.473], [6.01, 4.576, 24.534], [5.919, 0.411, 20.59], [4.259, 5.732, 24.106], [7.76, 1.744, 22.52], [6.014, 9.413, 19.261], [0.76, 5.731, 24.103], [9.51, 7.018, 24.478], [0.893, 1.576, 20.368], [4.26, 4.266, 22.717], [2.456, 8.063, 20.831], [9.509, 8.398, 23.009], [2.665, 0.322, 20.549], [4.262, 9.518, 22.714], [9.509, 1.768, 24.474], [2.192, 4.823, 17.478], [2.51, 8.398, 23.008], [4.23, 1.632, 20.251], [0.76, 0.482, 24.101], [9.48, 8.204, 20.825], [4.153, 6.561, 20.386], [0.681, 9.73, 15.363], [6.009, 9.826, 24.539], [8.175, 1.564, 16.035], [9.51, 4.578, 24.532], [2.605, 2.866, 20.893], [6.157, 4.085, 19.156], [2.81, 2.639, 15.652], [0.637, 6.788, 20.43], [6.01, 1.766, 24.472], [7.76, 4.266, 22.715], [6.006, 7.017, 24.48], [1.203, 6.546, 15.336], [5.546, 8.168, 14.265], [1.588, 1.053, 13.63], [9.168, 0.937, 13.533], [3.248, 10.581, 16.082], [7.733, 10.646, 18.844], [4.244, 4.806, 19.076], [9.047, 10.137, 15.526], [9.072, 1.066, 11.905], [7.74, 5.56, 18.612], [7.948, 2.996, 19.006], [7.686, 8.193, 18.932], [10.56, 5.836, 18.581], [7.259, 9.362, 15.757], [2.272, 9.29, 15.657], [7.185, 2.831, 15.602], [1.337, 2.43, 14.834], [0.831, 10.644, 18.86], [2.467, 4.145, 18.875], [2.267, 8.303, 17.066], [7.777, 3.592, 14.134], [2.1, 5.673, 12.858], [8.298, 2.472, 11.31], [6.916, 7.794, 14.914], [4.268, 10.574, 18.507], [0.283, 7.139, 17.052], [7.108, 4.255, 16.686]]}, "run_times": ["melt and quench of 2 cells with the learned potential PET-MAD, 64 runs (171 atoms): 2,370 to 6,006 s each on 4 vCPUs (AMD EPYC, Intel Xeon).", "r²SCAN relaxation, 128 runs (171 atoms): 114 to 1,258 s each on 16 vCPUs (AMD EPYC, Intel Xeon).", "HSE06 single point, 3 runs (171 atoms): 1,173 to 1,382 s each on 16 vCPUs (Intel Xeon)."]}